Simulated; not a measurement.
{"formula": "HfRuIr2", "space_group": "P4/mmm", "property": "electric field gradients and quadrupole couplings", "method": {"name": "r²SCAN", "program": "dft", "known_error": "These runs use's own PAW data, which differ from the ground state's."}, "notes": ["The gradients are for atoms at rest. Vzz is the tensor's principal value of largest size. A coupling is the size of eQVzz/h, for the isotope's tabulated quadrupole moment Q (Stone, IAEA, INDC(NDS)-0833, 2021).", "Spin–orbit coupling is left out, which can move the gradients at and beside Hf and Ir. In our tests it moved some heavy elements' by next to nothing, and Bi's in Bi₂Se₃ by over half."], "caution": "Some of these results are doubtful; see the notes after them.", "values": {"sites": {"Hf": {"Vzz_1e21_V_per_m2": -2.4, "asymmetry": 0.0, "isotope": "177Hf", "quadrupole_coupling_size_MHz": 195, "highest_NQR_line_MHz": 41.8}, "Ru": {"Vzz_1e21_V_per_m2": 1.58, "asymmetry": 0.0, "isotope": "101Ru", "quadrupole_coupling_size_MHz": 17.5, "highest_NQR_line_MHz": 5.26}, "Ir": {"Vzz_1e21_V_per_m2": 6.55, "asymmetry": 0.84, "Vzz_axis": "along c", "isotope": "191Ir", "quadrupole_coupling_size_MHz": 129, "highest_NQR_line_MHz": 71.8}}}, "structure": {"cell": {"a": 3.941, "c": 3.927}, "sites": [["Hf", "1a", 0, 0, 0], ["Ru", "1c", 0.5, 0.5, 0], ["Ir", "2e", 0, 0.5, 0.5]], "relaxed_in": "r²SCAN", "starting_structure": "a calculated one from the Alexandria database"}, "ground_state": {"method": "r²SCAN", "program": "dft", "energy_above_hull_meV_per_atom": 62, "magnetic_order": "none"}, "notes_on_the_results": {"notes": ["By Löwdin's projections in the DFT code, Ir's d orbitals hold 7.91 electrons, and dxy + dx²−y² − (dxz + dyz)/2 − dz² is −0.04, with z along the axis of Vzz. These counts move charge from anions to cations, so they compare only between sites with like neighbours, and to about 0.03 electron. A positive imbalance makes Vzz more positive, but uneven p orbitals, which aren't counted, often outweigh it.", "The gradient at Ir is less sure than the known error says.", "At Hf and Ru, a coarser mesh of k-points may change the gradient by up to a quarter, or by 0.04 × 10²¹ V/m² where it is small.", "Where the asymmetry is near 1, Vzz's sign and axis say little."]}, "run_times": {"this_property": ["r²SCAN single point with electric field gradients (4 atoms, 15,680 k-points): 2.8 min on 4 vCPUs (Intel Xeon).", "r²SCAN single point with electric field gradients on a coarser k-mesh as a check (4 atoms, 6,300 k-points): 44 s on 4 vCPUs (Intel Xeon).", "r²SCAN single point (4 atoms, 3,528 k-points): 24 s on 4 vCPUs (Intel Xeon).", "Together these used 16 vCPU-minutes."]}}